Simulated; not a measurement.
{"material": "amorphous Sn₆₅Hf₂₈Zn₇ oxide", "family": "amorphous oxide semiconductors", "design": {"base": "Sn", "second": "Zn", "second_percent": 7, "third": "Hf", "third_percent": 28, "fourth": null, "fourth_percent": 0}, "nominal_atomic_percent": {"Hf": 9.56, "O": 65.87, "Sn": 22.18, "Zn": 2.39}, "method": "One cell of this glass, which learned potentials quenched from the melt and DFT then relaxed. One cell's values scatter about the glass's. Springs kept the hot anions from pairing. So fast a quench leaves more disorder than a real glass has, and the composition may really crystallise or unmix. VASP then calculated the cells in r²SCAN+rVV10 at one k-point, without spin. A cell counts as relaxed if no force is over 0.15 eV/Å. A learned potential proposes how the ions follow a strain or a field, and directions in which it slides are pinned. That can leave one cell's modulus a fifth too high. The moduli are Voigt's averages, an upper bound. Neighbours are counted within 1.32 times the cation's usual distance to its three nearest anions, and their means are over the cations. The mean bond length averages each kind of bond's median. The formation energy is from the elements' crystals and molecules, whose runs had their own cutoff and k-meshes, with no correction. The electrons' responses are plain r²SCAN's. The spectrum is of independent electrons on a finer mesh, with the empty bands raised by HSE06's shift. Tauc's line is fitted where α is 30,000 to 200,000 per cm, and no gap is given where it ends well below the cells' lowest transitions. The index is at 633 nm, from ε∞ in a finite field, with that spectrum's dispersion.", "check_against_measurements": {"summary": "Against measurements on dense films and bulk glasses of oxides and oxynitrides, this method's mean error, and its root-mean-square error in a change, were: density 1% low and 5% (45 cases); Young's modulus 18% low and 21% (29 cases); index 1% high and 3% (34 cases); dielectric constant κ 3% low and 37% (76 cases); Tauc gap 13% low and 23% (31 cases, and 1 with no value). Over amorphous materials of all sorts, they were 1% high and 2% for 50 bond lengths, and 1% high and 13% for 53 coordination numbers. No formation energy or thermal conductivity was compared.", "properties": {"density": {"bar": "met", "least_change_taken_as_resolved": "12%"}, "Young's modulus": {"bar": "missed, with an error in a change of 21% (23% among films), against a bar of 11% and 64% for predicting no change", "least_change_taken_as_resolved": "26%"}, "refractive index": {"bar": "missed, with an error in a change of 4.1% among films, against a bar of 3.5% and 19% for predicting no change", "least_change_taken_as_resolved": "7%"}, "dielectric constant κ": {"bar": "missed, with an error in a change of 37% (45% among films), against a bar of 15% and 90% for predicting no change", "least_change_taken_as_resolved": "57%"}, "mean bond length": {"bar": "missed, with an error in a change of 2.7% among films, against a bar of 2% and 22% for predicting no change", "least_change_taken_as_resolved": "4%"}, "mean coordination number": {"bar": "missed, with an error in a change of 13% (15% among films), against a bar of 10% and 69% for predicting no change", "least_change_taken_as_resolved": "17%"}}}, "atoms_in_the_cell": {"Hf": 10, "O": 68, "Sn": 23, "Zn": 2}, "density_g_per_cm3": 7.372, "youngs_modulus_gpa": 156.958, "mean_coordination": 6.114, "mean_bond_length_angstrom": 2.091, "formation_energy_ev_per_atom": -2.307, "bulk_modulus_gpa": 130.027, "shear_modulus_gpa": 60.424, "failures": [], "structure_from_the_learned_potential": {"cubic_cell_side_angstrom": 10.918, "positions_angstrom": {"Hf": [[2.234, 5.914, 1.905], [6.303, 1.957, 6.024], [7.884, 10.251, 6.728], [4.181, 7.837, 0.164], [7.075, 7.889, 8.897], [3.803, 0.201, 6.632], [10.782, 5.411, 4.581], [1.938, 8.208, 4.978], [1.623, 5.197, 7.35], [7.459, 9.718, 1.111]], "O": [[3.381, 5.951, 0.083], [3.529, 5.248, 3.38], [4.774, 8.325, 8.951], [4.052, 10.355, 0.233], [0.864, 10.37, 8.878], [8.825, 3.349, 1.957], [6.696, 5.23, 2.902], [7.313, 3.315, 10.044], [1.456, 1.629, 10.666], [8.964, 6.89, 8.837], [9.55, 3.941, 8.417], [5.112, 5.385, 5.401], [2.287, 2.679, 3.89], [3.38, 10.64, 8.63], [6.358, 3.547, 7.166], [5.713, 3.073, 4.363], [9.477, 1.343, 10.224], [9.011, 3.907, 4.874], [2.922, 1.037, 2.03], [9.632, 6.896, 5.45], [7.803, 7.958, 2.004], [0.859, 7.075, 8.073], [0.014, 1.785, 7.763], [1.038, 7.076, 3.414], [9.599, 9.893, 7.875], [7.753, 1.553, 4.285], [2.436, 8.536, 10.14], [7.94, 8.25, 6.953], [0.389, 8.93, 6.091], [0.314, 1.156, 2.84], [6.523, 0.532, 10.897], [5.94, 10.579, 5.878], [1.548, 9.64, 3.557], [6.111, 8.821, 10.843], [3.351, 6.297, 7.87], [1.638, 4.024, 9.109], [5.416, 1.044, 7.987], [0.518, 9.975, 0.544], [8.62, 5.502, 0.264], [3.126, 9.01, 6.521], [1.956, 0.582, 5.988], [3.859, 10.769, 4.492], [0.246, 4.167, 6.19], [3.989, 8.033, 4.245], [4.322, 2.204, 10.63], [6.595, 7.865, 4.333], [9.9, 9.209, 2.866], [6.914, 9.888, 8.482], [2.572, 3.927, 1.228], [10.278, 0.962, 5.337], [4.752, 4.269, 9.096], [8.642, 9.189, 10.482], [8.116, 1.402, 6.948], [6.709, 6.077, 7.866], [6.352, 2.422, 1.822], [10.882, 3.539, 0.43], [3.18, 4.186, 6.597], [4.256, 2.007, 5.955], [8.367, 9.815, 4.734], [2.712, 7.931, 1.639], [5.217, 7.068, 1.817], [0.621, 4.493, 2.821], [5.846, 10.379, 2.411], [6.483, 6.337, 10.26], [1.485, 6.283, 5.6], [9.349, 6.079, 3.115], [8.557, 0.44, 1.765], [0.446, 6.594, 0.979]], "Sn": [[5.374, 9.545, 4.174], [8.656, 7.906, 3.93], [5.012, 5.139, 7.346], [2.76, 8.164, 8.248], [0.016, 2.733, 9.493], [9.388, 0.368, 3.644], [1.32, 2.496, 1.736], [3.785, 3.676, 4.754], [10.057, 10.353, 9.845], [5.292, 10.463, 9.443], [2.18, 10.649, 10.36], [7.956, 2.056, 0.565], [4.86, 1.096, 1.355], [9.712, 2.666, 6.406], [8.022, 5.038, 9.176], [5.161, 6.452, 3.769], [10.003, 7.831, 7.267], [7.481, 3.391, 3.457], [10.086, 5.071, 1.487], [7.017, 6.291, 1.227], [2.069, 0.643, 3.961], [0.713, 8.551, 1.964], [3.289, 3.964, 10.314]], "Zn": [[5.781, 2.61, 9.059], [0.36, 10.845, 6.893]]}}, "structure_relaxed_by_dft": {"cubic_cell_side_angstrom": 10.89, "positions_angstrom": {"Hf": [[2.209, 5.887, 1.895], [6.316, 1.972, 6.016], [7.855, 10.206, 6.725], [4.241, 7.769, 0.14], [7.062, 7.898, 8.973], [3.811, 0.198, 6.627], [10.74, 5.377, 4.538], [1.923, 8.167, 4.973], [1.612, 5.174, 7.324], [7.479, 9.71, 1.127]], "O": [[3.36, 5.906, 0.086], [3.498, 5.238, 3.396], [4.773, 8.335, 8.91], [4.051, 10.354, 0.271], [0.893, 10.281, 8.862], [8.788, 3.385, 1.917], [6.622, 5.21, 2.897], [7.335, 3.305, 9.972], [1.462, 1.621, 10.657], [8.958, 6.835, 8.83], [9.604, 3.904, 8.333], [5.139, 5.386, 5.414], [2.243, 2.686, 3.901], [3.392, 10.699, 8.639], [6.423, 3.578, 7.151], [5.694, 3.068, 4.354], [9.467, 1.317, 10.169], [9.013, 3.894, 4.838], [2.91, 1.064, 2.044], [9.597, 6.856, 5.421], [7.751, 7.924, 1.983], [0.851, 7.036, 8.051], [0.055, 1.739, 7.732], [0.995, 7.044, 3.403], [9.583, 9.858, 7.855], [7.742, 1.556, 4.261], [2.477, 8.513, 10.135], [7.917, 8.207, 6.968], [0.376, 8.885, 6.073], [0.291, 1.15, 2.816], [6.549, 0.559, 10.873], [5.918, 10.542, 5.874], [1.524, 9.607, 3.551], [6.106, 8.918, 10.803], [3.341, 6.274, 7.857], [1.662, 3.983, 9.071], [5.452, 1.053, 7.944], [0.514, 9.952, 0.546], [8.473, 5.512, 0.189], [3.098, 9.003, 6.527], [1.97, 0.587, 5.978], [3.858, 10.768, 4.468], [0.277, 4.124, 6.131], [3.959, 8.027, 4.282], [4.333, 2.199, 10.614], [6.572, 7.852, 4.337], [9.836, 9.179, 2.802], [6.903, 9.868, 8.474], [2.567, 3.906, 1.236], [10.297, 0.94, 5.3], [4.754, 4.235, 9.073], [8.628, 9.106, 10.443], [8.129, 1.381, 6.91], [6.694, 6.056, 7.966], [6.337, 2.442, 1.812], [10.823, 3.548, 0.385], [3.189, 4.183, 6.59], [4.267, 2.012, 5.957], [8.359, 9.774, 4.728], [2.698, 7.878, 1.633], [5.165, 7.124, 1.883], [0.579, 4.48, 2.761], [5.878, 10.367, 2.426], [6.139, 6.504, 10.355], [1.496, 6.242, 5.569], [9.287, 6.051, 3.077], [8.56, 0.468, 1.747], [0.411, 6.588, 0.937]], "Sn": [[5.354, 9.523, 4.165], [8.619, 7.871, 3.9], [5.011, 5.136, 7.348], [2.742, 8.133, 8.243], [0.063, 2.682, 9.457], [9.368, 0.355, 3.632], [1.276, 2.523, 1.756], [3.767, 3.655, 4.753], [10.046, 10.293, 9.814], [5.291, 10.47, 9.442], [2.193, 10.618, 10.355], [7.953, 2.066, 0.546], [4.852, 1.1, 1.379], [9.734, 2.625, 6.366], [8.067, 4.962, 9.037], [5.122, 6.448, 3.792], [9.962, 7.792, 7.25], [7.457, 3.396, 3.435], [10.0, 5.096, 1.404], [6.919, 6.27, 1.234], [2.046, 0.643, 3.953], [0.712, 8.517, 1.949], [3.295, 3.941, 10.294]], "Zn": [[5.777, 2.588, 9.049], [0.393, 10.785, 6.88]]}}, "run_times": ["melt and quench on the learned potential PET-MAD-S 1.6 (with VASP's single points, to correct its pressure), 6 runs (99 to 103 atoms): 3,221 to 5,773 s each on 16 vCPUs (AMD EPYC, Intel Xeon).", "r²SCAN+rVV10 relaxation in VASP, 6 runs (99 to 103 atoms): 1,038 to 4,080 s each on 16 vCPUs (AMD EPYC, Intel Xeon).", "r²SCAN response to a field in VASP, 4 runs (99 to 100 atoms): 1,147 to 2,112 s each on 16 vCPUs (AMD EPYC, Intel Xeon).", "r²SCAN+rVV10 force constants in VASP, 4 runs (99 to 100 atoms): 1,193 to 1,674 s each on 16 vCPUs (Intel Xeon).", "r²SCAN+rVV10 elastic constants in VASP, 6 runs (99 to 103 atoms): 1,687 to 3,309 s each on 16 vCPUs (AMD EPYC, Intel Xeon).", "HSE06 levels in VASP, 4 runs (99 to 100 atoms): 228 to 489 s each on 16 vCPUs (AMD EPYC, Intel Xeon).", "r²SCAN optical spectrum in VASP, 4 runs (99 to 100 atoms): 1,241 to 1,689 s each on 16 vCPUs (AMD EPYC, Intel Xeon)."]}